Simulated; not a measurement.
{"formula": "CeCuPb", "space_group": "P6_3/mmc", "property": "plasma frequency and Fermi velocity", "method": {"name": "r²SCAN", "program": "The DFT code and BoltzTraP2 26.3.1", "known_error": "In our tests on 28 metals, its plasma frequencies missed the measured ones by 13% in the median and were mostly too high, most of all in the magnets Fe and FeSn, at 1.7 and 2.6 times the measured."}, "notes": ["BoltzTraP2 interpolated the bands from 15708 irreducible k-points. The sums over the Fermi surface are at 300 K, without spin–orbit coupling. The plasma frequency is Drude's, unscreened. All electrons are taken to have one mean free path λ, which isn't calculated. Correlations that make electrons heavier are left out.", "These are the figures of the magnetic order that is given, and can change much with that order.", "Where Ce's 4f states lie at the Fermi level, their correlation can make the real velocity and plasma frequency far lower.", "The remaining notes are on the crystal's structure and ground state.", "r²SCAN leaves the 4f electron of trivalent Ce at the Fermi level, which can make an insulator a metal. A partly filled 4f shell has several states in r²SCAN, and a calculation can end in one that is up to 0.1 eV per atom above the lowest.", "r²SCAN can give a metal moments that are too large, or that the real one lacks, and can choose the wrong order."], "caution": "Some of these results are doubtful; see the notes after them.", "values": {"plasma_frequency_eV": 1.22, "rms_fermi_velocity_1e5_m_per_s": 3.21, "resistivity_times_mean_free_path_1e-16_ohm_m2": 113, "lowest_plasma_frequency_eV": 0.82, "highest_plasma_frequency_eV": 1.38, "resistivity_times_mean_free_path_along_best_axis_1e-16_ohm_m2": 91.8, "resistivity_times_mean_free_path_along_worst_axis_1e-16_ohm_m2": 206}, "structure": {"cell": {"a": 4.617, "c": 8.194}, "sites": [["Ce", "2a", 0, 0, 0], ["Cu", "2c", "1/3", "2/3", 0.25], ["Pb", "2d", "1/3", "2/3", 0.75]], "relaxed_in": "r²SCAN", "starting_structure": "a calculated one from the Open Quantum Materials Database"}, "ground_state": {"method": "r²SCAN", "program": "dft", "energy_above_hull_meV_per_atom": 45, "magnetic_order": "antiferromagnetic", "kind_of_order_is_decided_in_this_method": false}, "notes_on_the_results": {"notes": ["The plasma frequency is 1.38 eV in the ab plane and 0.82 along c, with a root mean square of 1.22. On their own k-mesh, these sums have 0.14 states per eV and atom at the Fermi level.", "The resistivity times λ is 91.8 × 10⁻¹⁶ Ω m² in the ab plane and 206 along c, with a harmonic mean of 113.", "In this method it has few carriers, whose number rests on a slight overlap of the bands, so these figures are only rough.", "The remaining notes are on the crystal's structure and ground state.", "The crystal lies 45 meV per atom above another structure of this formula, one from OQMD in space group F-43m.", "The magnetic order is undecided, since the lowest states are too close to rank with confidence.", "Spin–orbit coupling takes the ground state's density of states at the Fermi level from 0.13 to 0.15 per eV per atom."]}, "run_times": {"this_property": ["r²SCAN single point with band energies, 106 runs (12 atoms, 378 k-points, spin-polarised): from 2.8 min (bands at 52 k-points) to 12 min (bands at 515 k-points) on 16 vCPUs (AMD EPYC), summing to 11 h.", "BoltzTraP2, band interpolation and Boltzmann transport, 5 runs (12 atoms, 20 bands): from 5 s (52 irreducible k-points) to 34 s (2,111 irreducible k-points) on 4 vCPUs, summing to 57 s.", "BoltzTraP2, band interpolation and Boltzmann transport, 2 runs (12 atoms, 20 bands): 2.0 min (5,664 irreducible k-points) and 18 min (15,708 irreducible k-points) on 32 vCPUs (Intel Xeon).", "Together these used 180 vCPU-hours."]}}